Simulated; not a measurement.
{"formula": "SrCuScTeS2", "space_group": "Cmcm", "property": "effective masses", "method": {"name": "r²SCAN without spin–orbit coupling or phonons, as the bare bands' conductivity masses, averaged over each edge's carriers at 300 K", "program": "The DFT code and BoltzTraP2 26.3.1"}, "notes": ["A carrier's mass is the harmonic mean over directions.", "The distance to the next band is the least at one k-point, among the states within 0.1 eV of the edge.", "Spin–orbit coupling on its heavy atoms can change the masses markedly.", "Values are capped at 50 mₑ. A heavier mass is only rough, and the interpolation's noise can make it far too light.", "Coordinates of k are in the reciprocal axes of the conventional cell.", "The remaining notes are on the crystal's structure and ground state.", "r²SCAN puts Cu's and Ag's filled d levels too high, so such a compound's gap is typically 0.6 to 1.1 eV too narrow, and can close."], "caution": "Some of these results are doubtful; see the notes after them.", "values": {"electron_mass_mₑ": 0.93, "electron_masses_by_direction_mₑ": {"along a": 0.44, "along c": 1.5, "along b": 3.6}, "electron_density_of_states_mass_mₑ": 1.3, "effective_density_of_conduction_states_at_300_K_per_cm3": 3.8e+19, "conduction_bottom_at": "zone-boundary point k = (0, 1, 0)", "distance_to_the_next_conduction_band_eV": 0.15, "hole_mass_mₑ": 0.46, "hole_masses_by_direction_mₑ": {"along a": 0.19, "along c": 0.8, "along b": "over 50"}, "hole_density_of_states_mass_mₑ": 1.5, "effective_density_of_valence_states_at_300_K_per_cm3": 4.6e+19, "valence_top_at": "Γ", "distance_to_the_next_valence_band_eV": 0.28}, "structure": {"cell": {"a": 3.921, "b": 13.939, "c": 10.528}, "sites": [["Sr", "4c", 0, 0.2112, 0.25], ["Cu", "4c", 0, 0.5208, 0.25], ["Sc", "4a", 0, 0, 0], ["Te", "4c", 0, 0.9012, 0.25], ["S", "8f", 0, 0.3853, 0.5715]], "relaxed_in": "r²SCAN", "starting_structure": "a calculated one from the Open Quantum Materials Database"}, "ground_state": {"method": "r²SCAN", "program": "dft", "energy_above_hull_meV_per_atom": 94, "magnetic_order": "none"}, "notes_on_the_results": {"notes": ["The valence band comes within 0.02 eV of its top at the zone-boundary point k = (0, 1, 0) too.", "Holes, whose edge lies at Γ: 0.19 mₑ along a, 0.80 along c and 490 along b, with a harmonic mean of 0.46. Their band comes within 0.02 eV of that edge at the zone-boundary point k = (0, 1, 0), where the gap counts as direct. Their density-of-states mass, with all bands and valleys, is 1.51 mₑ. At the edge's own wavevector, the next band lies 0.42 eV lower. Among the states within 0.1 eV of the edge, that vertical distance falls to about 0.28 eV.", "HSE06 puts a band edge in another valley, so the masses may differ from these.", "The gap of these bands, 0.51 eV, is well under HSE06's with spin–orbit coupling, 0.95, so a light band's mass is probably too light."], "on_the_method": {"known_error": "These bands' gap is far from HSE06's, which our tests don't cover, and a light band's mass can then be off by a factor of two or more."}}, "run_times": {"this_property": ["r²SCAN single point with band energies, 6 runs (12 atoms, 96 k-points): from 9 s (bands at 48 k-points) to 20 s (bands at 320 k-points) on 16 vCPUs (AMD EPYC), summing to 1.7 min.", "r²SCAN single point with band energies (12 atoms, 96 k-points, bands at 1 k-point): 13 s on 4 vCPUs (AMD EPYC).", "BoltzTraP2, band interpolation and Boltzmann transport (12 atoms, 4 bands, 664 irreducible k-points): 12 s on 4 vCPUs (AMD EPYC).", "Together these used 29 vCPU-minutes."]}}